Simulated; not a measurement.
{"material": "A free film of cubic (Fm-3m) HfO2 with (111) faces, 5 layers of cations thick, with its lattice free, bare", "series": ["A free film of cubic (Fm-3m) HfO2 with (111) faces, 5 layers of cations thick, bare. What changes is the strain.", "A free film of HfO2 with faces that come from the fluorite cube's {111}, 5 layers of cations thick, with its lattice free, bare. What changes is the phase and its face.", "A free film of a compound in the phase cubic (Fm-3m) with (111) faces, 5 layers of cations thick, with its lattice free, bare. What changes is the compound."], "method": "Plane-wave PAW DFT in VASP 6.6.1, with static nuclei and a 600 eV cutoff, on a neutral periodic film of Hf20O40 with 14 Å of vacuum and a dipole correction. It was cut from the crystal's r²SCAN+rVV10 structure (indexed on a cell of 5.040, 5.040 and 5.040 Å at 90.0°, 90.0° and 90.0°), with a face of 7.127 × 7.127 Å at 60.0°. Energies are on a 1×2 k-mesh that is shifted off Γ. Levels are on a 2×2 one with Γ, which can miss a band's edge, and so are HSE06's energies, as differences from r²SCAN+rVV10's. One-shot HSE06 is HSE06's energy and levels on r²SCAN+rVV10's orbitals, without self-consistency. There is no vibrational energy, substrate or electrode. It began as the film that was found at that lattice with the help of the learned potential PET-MAD, whose search is in its own record, and r²SCAN+rVV10 then relaxed its atoms and its face's cell, with steps from PET-MAD. Areas are those before that, and its bonds are compared with the crystal's with that strain undone. It was held to the symmetry that it was cut with. The other functionals' values are single points on that structure and on its crystal's. By our own marks, a film keeps its phase if at most a twentieth of its middle layers' bonds break, as few are new, and as vectors they lie within 0.11 Å of the crystal's on average. A bond that moves by over 1.2 Å counts as broken.", "known_errors": ["r²SCAN+rVV10's bare surface energies, as means over Wulff shapes, against 17 measured on oxides, nearly all by calorimetry on powders: 28% off on average (our mark is 25%), and 7 are too large in size; the changes between them are 79% off (mark 50%), and 37 of 49 go the right way. This missed our marks. The measurements disagree too: monoclinic ZrO2 has 3.45 J/m² by its heat of solution (Radha et al., 2009), and 1.93 by that of adsorbing water (Drazin and Castro, 2015).", "r²SCAN+rVV10's shifts of the outer atoms, against 18 from diffraction on TiO2, Al2O3, MgO and ZnO: 64% off on average (our mark is 40%), and 12 are too large in size; 16 of 18 have the right sign. This missed our marks.", "The crystals' ionisation energies in HSE06, one-shot or self-consistent, against 9 from photoemission on oxides and GaN: 7% off on average (our mark is 10%), and 3 are too large in size; the changes between them are 71% off (mark 50%), and 24 of 27 go the right way. This missed our marks.", "A search with twice the effort, from another seed, found a lower form, by over 0.02 J/m², in 0 of 40 bare films that keep their phase. The largest gain was 0.00 J/m², or 0% of their mean surface energy.", "The records give the forms so found, but a film with no such start may have missed as much.", "In PBEsol, Quantum ESPRESSO's energies for each area differ from VASP's by 1.1% on average, in 82 of our bare films.", "On average over the 348 of our bare HfO2 films that had both, one-shot HSE06 differs from self-consistent HSE06 by 0.3% in the energy for each area, +0.05 eV (+0.6%) in the ionisation energy and +0.13 eV (+2.5%) in the gap.", "Another code, our DFT code, with its own PAW files, puts the polar, antipolar and tetragonal crystals' r²SCAN+rVV10 energies over the monoclinic's within 2.1 meV per cation of VASP's, and within 3.5%."], "thickness_at_the_crystal's_density_nm": 1.45, "r²SCAN+rVV10_phase": "Of the 64 bonds that its middle has as cut, it has broken 0, and it has made 0 new. As vectors they lie 0.05 Å from the crystal's. The coordination there is 7.9. So it keeps its phase, but only while its symmetry is held. Without its symmetry, it relaxed to a film that lies 1.93 eV a cell (96 meV per cation) lower in r²SCAN+rVV10. Of the 64 bonds that that one's middle has as cut, it has broken 8, and it has made 0 new. As vectors they lie 0.52 Å from the crystal's. The coordination there is 6.7. So it has left its phase, as it was cut. Of the compound's crystals that we calculated, each turned and strained to fit, the nearest to its middle is tetragonal (P4₂/nmc), with the atoms a root-mean-square 0.23 Å off, and the next is cubic P-43m (the rhombohedral R3m phase before any strain), at 0.30 Å. That is no close fit.", "energies": {"about": "The film's energy over that of its crystal, for the area of its two faces, so it's their mean.", "surface_energy_J_per_m2": {"r²SCAN+rVV10": 1.198, "r²SCAN": 0.969, "PBEsol": 0.907, "LDA": 1.08, "one-shot HSE06": 0.846, "spread_as_percent_of_the_main_value": 29}, "the_compound's_usual_phase": "monoclinic (P2₁/c)", "the_film's_energy_over_that_phase's_crystal_meV_per_cation": {"r²SCAN+rVV10": 532.0, "r²SCAN": 499.3, "PBEsol": 452.5, "LDA": 462.6, "one-shot HSE06": 470.4}, "its_own_crystal's_part_of_that_meV_per_cation": {"r²SCAN+rVV10": 203.1, "r²SCAN": 233.2, "PBEsol": 203.4, "LDA": 166.0, "one-shot HSE06": 238.1}}, "r²SCAN+rVV10_stress": {"principal_strains_percent": [-2.36, -2.36], "energy_gained_by_freeing_the_lattice_meV_per_cation": 40.2}, "levels_eV": {"the_top's_vacuum_over_the_bottom's": {"r²SCAN+rVV10": 0.0, "r²SCAN": 0.0, "PBEsol": 0.0, "LDA": 0.0}, "about_the_edges": "Against the vacuum beside each face. The film's own edges are its last filled and first empty levels, wherever in the film they lie. The crystal's edges are those of the bulk, placed by the mean potential at the middle layers' cations, so they leave out surface states and confinement.", "the_film's_own_edges": {"r²SCAN+rVV10": {"top": {"ionisation_energy": 7.47, "electron_affinity": 2.9}, "bottom": {"ionisation_energy": 7.47, "electron_affinity": 2.9}, "gap": 4.57}, "one-shot HSE06": {"top": {"ionisation_energy": 8.18, "electron_affinity": 2.44}, "bottom": {"ionisation_energy": 8.18, "electron_affinity": 2.44}, "gap": 5.74}}, "the_crystal's_edges": {"r²SCAN+rVV10": {"top": {"ionisation_energy": 7.27, "electron_affinity": 2.98}, "bottom": {"ionisation_energy": 7.27, "electron_affinity": 2.98}, "gap": 4.3}, "one-shot HSE06": {"top": {"ionisation_energy": 7.97, "electron_affinity": 2.52}, "bottom": {"ionisation_energy": 7.97, "electron_affinity": 2.52}, "gap": 5.45}}}, "r²SCAN+rVV10_structure": {"about": "Coordinations are Hoppe's effective ones, with their weighted bond lengths. An anion's charge is Bader's, with its hydrogens'. A face's anions are those down to 1.2 Å under its outer layer of cations.", "space_group_within_0.05_A": "P-3m1", "its_cut_leaves_two_like_faces": true, "the_crystal": {"coordination": 8.0, "bond_A": 2.182, "bader_charge_e": 2.7, "anions": ["8 O on 4 cations at 2.18 Å, -1.35 e"]}, "layers_of_cations_from_the_top": {"coordination": [7.0, 8.0, 7.9, 8.0, 7.0], "bond_A": [2.165, 2.165, 2.169, 2.165, 2.165], "bader_charge_e": [2.68, 2.69, 2.7, 2.69, 2.68]}, "spacings_between_them_A": [2.955, 3.005, 3.005, 2.955], "their_changes_from_the_crystal's_percent": [1.6, 3.3, 3.3, 1.6], "each_face's_anions_and_any_foreign_ones_inside": {"top": ["4 O on 3 cations at 2.18 Å, -1.34 e", "4 O on 4 cations at 2.16 Å, -1.35 e"], "bottom": ["4 O on 3 cations at 2.18 Å, -1.34 e", "4 O on 4 cations at 2.16 Å, -1.35 e"]}, "cell_A": [[6.959, 0.0, 0.0], [3.479, 6.027, 0.0], [0.0, 0.0, 27.6]], "fractional_positions": {"O": "0.1667 0.1667 0.7462; 0.6667 0.6667 0.7462; 0.1667 0.6667 0.7462; 0.6667 0.1667 0.7462; 0.3333 0.3333 0.6881; 0.8333 0.8333 0.6881; 0.8333 0.3333 0.6881; 0.3333 0.8333 0.6881; 0.5000 0.5000 0.6369; 0.0000 0.0000 0.6369; 0.5000 0.0000 0.6369; 0.0000 0.5000 0.6369; 0.6667 0.6667 0.5809; 0.1667 0.1667 0.5809; 0.1667 0.6667 0.5809; 0.6667 0.1667 0.5809; 0.8333 0.8333 0.5279; 0.3333 0.3333 0.5279; 0.8333 0.3333 0.5279; 0.3333 0.8333 0.5279; 0.0000 0.0000 0.4721; 0.5000 0.5000 0.4721; 0.5000 0.0000 0.4721; 0.0000 0.5000 0.4721; 0.1667 0.1667 0.4191; 0.6667 0.6667 0.4191; 0.1667 0.6667 0.4191; 0.6667 0.1667 0.4191; 0.3333 0.3333 0.3631; 0.8333 0.8333 0.3631; 0.8333 0.3333 0.3631; 0.3333 0.8333 0.3631; 0.5000 0.5000 0.3119; 0.0000 0.0000 0.3119; 0.5000 0.0000 0.3119; 0.0000 0.5000 0.3119; 0.1667 0.1667 0.2538; 0.6667 0.6667 0.2538; 0.1667 0.6667 0.2538; 0.6667 0.1667 0.2538", "Hf": "0.0000 0.0000 0.7160; 0.0000 0.5000 0.7160; 0.5000 0.0000 0.7160; 0.5000 0.5000 0.7160; 0.3333 0.3333 0.6089; 0.3333 0.8333 0.6089; 0.8333 0.3333 0.6089; 0.8333 0.8333 0.6089; 0.6667 0.6667 0.5000; 0.6667 0.1667 0.5000; 0.1667 0.6667 0.5000; 0.1667 0.1667 0.5000; 0.0000 0.0000 0.3911; 0.0000 0.5000 0.3911; 0.5000 0.0000 0.3911; 0.5000 0.5000 0.3911; 0.3333 0.3333 0.2840; 0.3333 0.8333 0.2840; 0.8333 0.3333 0.2840; 0.8333 0.8333 0.2840"}}, "run_times": ["a crystal's r²SCAN+rVV10 relaxation in VASP, with steps from PET-MAD, 6 runs (12 atoms): 264 to 519 s each on 8 vCPUs (AMD EPYC).", "a search of the faces with the learned potential PET-MAD, 2 runs (60 atoms): 264 to 602 s each on 16 vCPUs (Intel Xeon).", "a film's r²SCAN+rVV10 relaxation in VASP, with steps from PET-MAD, 10 runs (60 atoms): 626 to 2,441 s each on 16 vCPUs (AMD EPYC, Intel Xeon).", "relaxations with the learned potential PET-MAD (60 atoms): 118 s on 8 vCPUs (AMD EPYC).", "a film's single points in VASP, in r²SCAN+rVV10, r²SCAN, PBEsol and the LDA, with Bader's charges by critic2 (60 atoms): 1,202 s on 16 vCPUs (AMD EPYC).", "a film's one-shot HSE06 single point in VASP, after one in r²SCAN+rVV10 (60 atoms): 1,256 s on 16 vCPUs (AMD EPYC).", "a crystal's single points in VASP, in r²SCAN+rVV10, r²SCAN, PBEsol and the LDA, with Bader's charges by critic2, 2 runs (12 atoms): 202 to 262 s each on 8 vCPUs (AMD EPYC).", "a crystal's one-shot HSE06 single point in VASP, after one in r²SCAN+rVV10, 3 runs (12 atoms): 135 to 287 s each on 8 vCPUs (AMD EPYC).", "a crystal's r²SCAN+rVV10 relaxation in VASP, with steps from PET-MAD, 3 runs (12 to 24 atoms): 415 to 482 s each on 16 vCPUs (AMD EPYC).", "a crystal's single points in VASP, in r²SCAN+rVV10, r²SCAN, PBEsol and the LDA, with Bader's charges by critic2 (12 atoms): 176 s on 16 vCPUs (AMD EPYC)."]}